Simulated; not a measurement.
{"formula": "Au4ICl3", "space_group": "Cmm2", "property": "refractive index and optical absorption", "method": {"name": "r²SCAN+rVV10 by independent particles, moved to HSE06's gap, without excitons, local fields, phonons or spin–orbit coupling", "program": "dft", "known_error": "In our tests on 54 crystals with direct gaps over 1.2 eV, it missed the refractive index measured below the gap by 3% on average, while Abbe numbers were about a quarter too high, and absorption near the edge was often only half the measured."}, "notes": ["Local fields would lower the index and the absorption most for light polarised perpendicular to its layers. In our tests on four layered semiconductors, that index less the one within the layers was 0.2 to 0.6 too high, so a large birefringence may be half the real one, and a small one many times too small or of the wrong sign. If p, d or f levels of Au and I form a band edge, spin–orbit coupling mixes them, which can brighten a weak or forbidden transition, though not one that parity forbids, and can shrink the spread between polarisations.", "The onsets share the error of HSE06's gap. In our tests on 150 semiconductors to which it gave 1 to 4 eV, HSE06 missed the measured gap by 0.3 eV on average, and was up to about 1 eV too narrow in ionic ones.", "The remaining notes are on the crystal's structure and ground state.", "In our tests on compounds of Rh, Ir, Pd, Pt or Au with oxygen or a halogen, the gap in r²SCAN+rVV10 was typically 30 to 50% narrower than HSE06's, which may itself be too wide."], "caution": "Some of these results are doubtful; see the notes after them.", "values": {"refractive_index_at_long_wavelengths": 2.38, "electronic_permittivity": 5.65, "refractive_index_at_589_nm": 2.52, "refractive_index_at_589_nm_by_polarisation": {"along a": 2.6, "along b": 2.55, "along c": 2.41}, "birefringence_at_long_wavelengths": 0.117, "birefringence_at_589_nm": 0.183, "abbe_number": null, "onset_of_direct_absorption_at_1_per_μm_eV": 3.09, "onset_above_band_gap_eV": 0.57, "onset_of_direct_absorption_at_10_per_μm_eV": 3.55, "direct_absorption_at_589_nm_per_μm": 0, "efficiency_of_an_ideal_solar_cell_0.5_μm_thick_by_direct_absorption_percent": 5.3}, "structure": {"cell": {"a": 5.943, "b": 6.04, "c": 11.675}, "sites": [["Au", "4d", 0.2513, 0, 0], ["Au", "4e", 0, 0.2511, 0.4663], ["I", "2a", 0, 0, 0.8182], ["Cl", "2a", 0, 0, 0.315], ["Cl", "2b", 0, 0.5, 0.159], ["Cl", "2b", 0, 0.5, 0.6196]], "relaxed_in": "r²SCAN+rVV10", "starting_structure": "a calculated one from the Open Quantum Materials Database"}, "ground_state": {"method": "r²SCAN+rVV10", "program": "dft", "energy_above_hull_meV_per_atom": 28, "magnetic_order": "none"}, "notes_on_the_results": {"notes": ["Every transition is moved up by 0.73 eV, which makes the least direct gap 2.52 eV, as in HSE06. That is also its band gap.", "The transition across r²SCAN+rVV10's least direct gap, at Γ, is weak: its Kane energy 2|p|²/m is 0.03 eV, as a mean over polarisations (0.09 along a, 0.00 along b and 0.00 along c). The first transition at that point whose mean Kane energy is 1 eV or more lies 1.73 eV higher.", "Direct absorption that is under 1 per μm, but can still matter in a thick piece, begins at the least direct gap of 2.52 eV.", "Some polarisation reaches 1 per μm at 2.73 eV, and at 3.14 eV all of them do, a spread of 0.41 eV. By axis, it is first reached at 2.73 eV along a, 3.10 eV along b and 3.14 eV along c. In between, the strongest absorption falls back to 1.1 per μm, at 2.92 eV.", "Up to 10 eV, the mean ε₂, smoothed by 0.1 eV, has peaks of 7.5 at 4.4 eV, 7.8 at 5.5 eV and 4.9 at 7.5 eV.", "The mean index rises by 0.1368 from 656 to 486 nm, for an Abbe number of 11.1, which doesn't count, since the crystal absorbs at or near those wavelengths.", "Sunlight (AM1.5G) offers 5.9 mA/cm² above the band gap of 2.52 eV, of which a film 500 nm thick on a mirror, with no reflection at its front, absorbs 2.6. With only the radiative loss of a perfect absorber with that gap, a film's efficiency would be 5.3%.", "Spin–orbit coupling, which is left out, narrows the least direct gap by 0.07 eV, and may move the onsets by as much."]}, "run_times": {"this_property": ["HSE06 single point with band energies (8 atoms, 50 k-points, bands at 6 k-points): 21 s on 16 vCPUs (AMD EPYC).", "r²SCAN+rVV10 single point with independent-particle optics (8 atoms, 100 k-points, 50-point k-mesh for the optics, 96 bands, k·p interpolation between the k-points): 56 s on 4 vCPUs (Intel Xeon).", "r²SCAN+rVV10 single point with independent-particle optics (8 atoms, 100 k-points, 1 k-point for the optics, 15 empty bands): 34 s on 4 vCPUs (Intel Xeon).", "Together these used 12 vCPU-minutes."]}}